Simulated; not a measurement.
{"step": "AlH(CH3)Cl* → Al(CH3)Cl* + H*", "face": "NiAl(110)", "about": "Part of a network of reactions for the thermal atomic layer deposition of NiAl on itself. The slab was cut from the crystal at rev-vdW-DF2's lattice (a = 2.881 Å), and is 6.2 Å thick, with its lowest 50% of atoms held and Al and Ni outermost. In rev-vdW-DF2 it had the lowest surface energy of 8 endings of 5 low-index faces that aren't polar, each in its smallest cell, at chemical potentials midway between those of the film's equilibria with its two neighbouring solids. In rev-vdW-DF2's tests of this slab with Cl, CO and an adatom, a finer k-mesh than the energies' moved an energy of adsorption by up to 0.02 eV (1.2%), a wider cell (where the site was the same) by 0.01 eV (1.1%), and more held layers by 0.04 eV (2.9%), where the percentages are of those energies' mean size.", "method": "Plane-wave PAW DFT in our DFT code. rev-vdW-DF2 made the structures and vibrations, from starts that learned potentials proposed, and r²SCAN+rVV10, optB88-vdW and RPBE are single points on those structures. optB88-vdW is close kin to rev-vdW-DF2, so their agreement shows little, and RPBE has no dispersion, so it binds large fragments too weakly. A star marks what is adsorbed. Each fragment is alone in its cell on a clean face, where a film that grows is crowded and rough. Energies are electronic, with no zero-point energy unless they say so. The slab is Al32Ni32, with its lowest 32 atoms held, in a cell of 0.94 nm² by 25 Å, with a dipole correction. Its k-mesh is 2×2 shifted for structures and 3×3 for energies, which are extrapolated from a Gaussian smearing of 0.2 eV. Each energy had a search for lower electronic states. rev-vdW-DF2's also tested for a magnet, and the other methods have spin only where it found one. Wavenumbers are with the slab held still, so by the reduced mass the stretch of a bond to one of its atoms is too low, by up to about half where that atom is much the lighter. Reactants and products are each at their lowest found, and apart, from runs that aren't among those timed here. Free molecules and solids were relaxed in rev-vdW-DF2 too, in cells and meshes of their own, and each method has one cutoff for them and the slab. Atoms count as bonded within 1.22 times the sum of their covalent radii plus 0.1 Å, and hollows of different stacking aren't told apart.", "search": "The learned potential PET-MAD began 18 scans and 40 guesses with the bonds half made, and refined the lowest, which it also tried at 24 other places. Another learned potential climbed from 32 copies of the lowest tops. DFT tried 1 of the lowest paths, and a lower one may exist. Moves between sites and conformers are taken to be faster than the step. One calculator jumped between all these structures, which is the likely cause of any warning on its trajectory's energy.", "known_errors": ["Against 15 barriers of small molecules on Ru, Rh, Ir and NiAl, derived from measurements (three are those of functionals that match molecular beams, one of them RPBE), the mean absolute error was 0.41 eV (46% of the mean size) in rev-vdW-DF2, 0.50 (55%) in r²SCAN+rVV10, 0.35 (39%) in optB88-vdW and 0.16 (18%) in RPBE. On average rev-vdW-DF2 put the 7 from the gas 0.56 eV (77%) too low, the 5 splittings on the surface 0.29 eV (31%) too low and the 3 recombinations 0.28 eV (22%) too high. In rev-vdW-DF2, 29 differences between them of over 0.2 eV (0.87 on average) were 58% off, and 86% had the right sign. So rev-vdW-DF2 missed our pass mark (0.2 eV and 25%, with differences under 50% off and 85% right in sign). RPBE met it. Trends between faces are barely tested. No measured case had a halogen, a precursor or a large ligand, or was on Mo or a silicide.", "In all 26 whole reactions that were checked against tabulated enthalpies (of metal halides, carbonyls and RuO₄), all four methods put the way from the gaseous precursor to the film too far uphill, by a mean 1.6 to 1.9 eV a molecule (47% to 57% of the mean size). Their spread doesn't show this error, and how it's shared among the steps is unknown.", "A random 162 steps were searched again on PET-MAD alone, about three times as hard and from another seed. In rev-vdW-DF2 its top was over 0.1 eV lower (about 14% of a typical barrier) in 24, and that much higher in 11. Only 10 of the lower ones were converged saddles that lead to the products, and those were at most 0.5 eV lower.", "As a test of the program alone, VASP made r²SCAN+rVV10 single points on the same structures for 1099 steps of smaller fragments without spin. Its barriers differed from our DFT code's by a mean 0.004 eV (0.6% of their mean size), and by at most 0.03."], "outcome": "The top is a saddle that was converged on DFT's forces, with a negative curvature along its mode. DFT relaxations from its two sides gave the structures before and after it. Those could stop at 0.05 eV/Å, so either may be a shelf and no true minimum.", "top_above_the_reactants_eV": {"rev-vdW-DF2": 0.08, "r²SCAN+rVV10": 0.07, "optB88-vdW": 0.1, "RPBE": 0.07, "range": "0.03 eV, of values near zero (0.03 eV without RPBE)"}, "top_above_the_free_molecule_eV": {"rev-vdW-DF2": -1.86, "r²SCAN+rVV10": -2.19, "optB88-vdW": -1.78, "RPBE": -1.12, "range": "1.07 eV, 62% of their mean size (0.41 eV without RPBE)", "signs": "agree"}, "reaction_energy_eV": {"rev-vdW-DF2": -0.09, "r²SCAN+rVV10": -0.12, "optB88-vdW": -0.06, "RPBE": -0.1, "range": "0.06 eV, of values near zero (0.06 eV without RPBE)", "signs": "agree"}, "rates": {"about": "By transition-state theory, at kT/h over the highest in free energy of the top and the two sides, with no tunnelling, diffusion or count of equivalent paths. Where two fragments meet, a constant is per site, and is to be multiplied by both coverages. The adsorbate's atoms vibrate harmonically on a rigid slab, with imaginary modes and those under 50 cm⁻¹ raised to that, which understates the entropy of what is loosely bound.", "°C": [200, 300, 400], "forward": {"rev-vdW-DF2_zero_point_change_to_the_top_eV": -0.05, "rev-vdW-DF2_prefactor_over_the_top_at_300_°C_per_s": "9.7e+12", "log10_rate_constant_per_s": {"rev-vdW-DF2": [12.7, 12.8, 12.9], "r²SCAN+rVV10": [12.7, 12.8, 12.9], "optB88-vdW": [12.5, 12.6, 12.7], "RPBE": [12.7, 12.8, 12.9], "range": [0.2, 0.2, 0.2], "range_without_RPBE": [0.2, 0.2, 0.2]}}, "backward": {"rev-vdW-DF2_zero_point_change_to_the_top_eV": -0.03, "rev-vdW-DF2_prefactor_over_the_top_at_300_°C_per_s": "6.1e+12", "log10_rate_constant_per_s": {"rev-vdW-DF2": [11.2, 11.6, 11.8], "r²SCAN+rVV10": [11.0, 11.3, 11.6], "optB88-vdW": [11.4, 11.7, 11.9], "RPBE": [11.2, 11.5, 11.7], "range": [0.4, 0.4, 0.3], "range_without_RPBE": [0.4, 0.4, 0.3]}}, "from_the_gas": {"about": "Of an ideal gas that is trapped at every collision, and then either leaves or takes this step, on 15 sites a nm².", "collisions_per_site_and_s_at_10_Pa": [9100.0, 8300.0, 7600.0], "log10_chance_per_collision": {"rev-vdW-DF2": [0.0, 0.0, 0.0], "r²SCAN+rVV10": [0.0, 0.0, 0.0], "optB88-vdW": [0.0, 0.0, 0.0], "RPBE": [0.0, 0.0, 0.0], "range": [0.0, 0.0, 0.0], "range_without_RPBE": [0.0, 0.0, 0.0]}}}, "in_rev-vdW-DF2": {"apart": {"AlH(CH3)Cl*": "Al to 2 Al and 2 Ni; Cl to 1 Al; H to 1 Ni", "Al(CH3)Cl*": "Al to 2 Al and 2 Ni; Cl to 1 Al", "H*": "H to 1 Al and 2 Ni"}, "along_the_path": {"before": {"eV_against_the_top_on_the_structures_mesh": -0.09, "parting_Al1–H7_Å": 1.88, "bonded": "Al to 2 Al and 2 Ni; Cl to 1 Al; H to 1 Ni"}, "top": {"eV_against_the_top_on_the_structures_mesh": 0.0, "parting_Al1–H7_Å": 2.51, "bonded": "Al to 2 Al and 2 Ni; Cl to 1 Al; H to 1 Ni"}, "after": {"eV_against_the_top_on_the_structures_mesh": -0.11, "parting_Al1–H7_Å": 3.15, "bonded": "Al to 2 Al and 2 Ni; Cl to 1 Al; H to 1 Al and 2 Ni"}}, "at_the_top": {"bonds_to_the_slab_Å": {"Al1–Ni(s)": [2.45, 2.46], "Al1–Al(s)": [2.86, 2.88], "Cl6–Al(s)": [2.52], "H7–Ni(s)": [1.56]}, "own_bonds_Å": {"Al1–C2": 1.96, "C2–H3": 1.1, "C2–H4": 1.1, "C2–H5": 1.1, "Al1–Cl6": 2.27}, "bader_charge_e": -0.01, "bader_charges_e": {"Al1": 1.91, "C2": -0.72, "H3": 0.01, "H4": 0.0, "H5": 0.01, "Cl6": -0.85, "H7": -0.38}, "work_function_eV": {"clean": 4.89, "with_it": 4.8}, "d_band_centre_of_the_bonded_atoms_when_clean_eV": -1.53, "largest_move_of_a_slab_atom_Å": 0.13, "wavenumbers_cm-1": "294i 63 67 73 98 130 141 148 230 354 408 621 634 664 1172 1390 1394 1580 2929 3006 3011", "structure_Å": "Al1 0.00 0.00 1.93; C2 0.95 -0.62 3.52; H3 1.22 0.24 4.16; H4 1.87 -1.17 3.27; H5 0.30 -1.29 4.11; Cl6 -1.77 1.26 2.60; H7 0.93 2.19 1.13; Al(s) -1.78 1.25 0.07; Al(s) 1.71 -1.19 -0.06; Ni(s) -0.78 -1.08 -0.13; Ni(s) 0.82 1.19 -0.06"}}, "notes": ["No barrier was sought between the gas and its adsorbed state."], "run_times": ["a search for a fragment's poses with the learned potential PET-MAD (71 atoms): 443 s on 16 vCPUs (AMD EPYC).", "a search for a step's saddles with the learned potential PET-MAD (71 atoms): 589 s on 16 vCPUs (AMD EPYC).", "rev-vdW-DF2 search for a saddle and its ends in our DFT code, with the learned potential PET-MAD choosing the steps (71 atoms): 223 s on 16 vCPUs (AMD EPYC).", "rev-vdW-DF2 relaxation of a slab in our DFT code (64 atoms): 23 s on 16 vCPUs (AMD EPYC).", "rev-vdW-DF2 single point on a slab in our DFT code, with a search for lower electronic states, 3 runs (64 to 71 atoms): 12 to 224 s each on 16 vCPUs (AMD EPYC).", "r²SCAN+rVV10 single point on a slab in our DFT code, with a search for lower electronic states, 2 runs (64 to 71 atoms): 68 to 116 s each on 16 vCPUs (AMD EPYC).", "optB88-vdW single point on a slab in our DFT code, with a search for lower electronic states, 2 runs (64 to 71 atoms): 25 to 41 s each on 16 vCPUs (AMD EPYC).", "RPBE single point on a slab in our DFT code, with a search for lower electronic states, 2 runs (64 to 71 atoms): 17 to 36 s each on 16 vCPUs (AMD EPYC).", "searches for saddles and their ends with a learned potential, and not DFT (71 atoms): 25 s on one shared H100.", "rev-vdW-DF2 force constants of an adsorbate by finite differences in our DFT code, 2 runs (71 atoms): 267 to 308 s each on 16 vCPUs (AMD EPYC)."]}